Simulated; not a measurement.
{"formula": "SiC", "space_group": "F-43m", "property": "point defect", "of": {"defect": "interstitial Mg"}, "method": {"name": "HSE06 supercell at one k-point, with the atoms relaxed from where r²SCAN left them after a search in PBEsol, and corrected for its size, with r²SCAN's changes of energy in a larger supercell of 144 atoms", "program": "VASP 6.6.1, with our DFT code for the band gap and the permittivities, and pydefect 0.10.1 for the correction", "known_error": "This sort of defect wasn't checked systematically, but donors' levels deeper than 0.1 eV were 0.3 eV from measured ones on average, and anion vacancies' 0.5 eV; those tests had no larger supercell and no relaxation in the hybrid. This method failed a later check on impurities of many sorts, though it would have passed without the cases in Ge. It missed 11 of 52 measured levels, and we allowed at most a fifth. With each missed one put at a band edge, it was off by 17% of the gap on average, and a guess of mid-gap by 24%. That leaves out 54 more, which it hadn't settled or hadn't been run for. Of the 33 in hosts other than Ge it missed 2, and was off by 9%, against that guess's 24%."}, "notes": ["Charges from +2 to 0 were calculated, in a supercell of 72 atoms whose images lie 9.7 Å apart. There, at one mean-value k-point, away from Γ, VASP relaxed eight defect structures with PBEsol, and then, with r²SCAN, the best at each charge that the defect held. A relaxation stops, often at its first step in the second functional, once it is predicted to gain under 4 meV more in the first or 8 meV in the second, and that gain is counted. One that runs out of steps may have up to 50 meV left. The size correction (after Kumagai and Oba) uses a static permittivity of 9.8.", "Only its likeliest places were calculated, so a lower one may have been missed. Only the nearest neighbours are listed, so longer bonds may be left out.", "A shallow level's depth isn't the hybrid's own, since the model takes its mass and permittivity from the study in r²SCAN.", "The remaining notes are on the crystal's structure and ground state.", "The gap in r²SCAN is typically 20 to 30% too narrow, by our tests."], "caution": "Some of these results are doubtful; see the notes after them.", "structure": {"cell": {"a": 4.356}, "sites": [["Si", "4a", 0, 0, 0], ["C", "4c", 0.25, 0.25, 0.25]], "relaxed_in": "r²SCAN", "starting_structure": "a measured one from the Crystallography Open Database"}, "values": {"host_band_gap_eV": 2.23, "stable_charges": [2, 1, 0], "further_charges_may_be_stable": true, "transition_levels": [{"charges": "+2/+1", "above_valence_band_eV": 2.06, "below_conduction_band_eV": 0.17, "kind": "shallow donor"}, {"charges": "+1/0", "above_valence_band_eV": 2.19, "below_conduction_band_eV": 0.04, "kind": "shallow donor"}]}, "ground_state": {"method": "r²SCAN", "program": "our DFT code", "energy_above_hull_meV_per_atom": 0, "magnetic_order": "none"}, "notes_on_the_results": {"notes": ["VASP then relaxed the perfect cell and two of the defect's structures in HSE06, on the same lattice. The perfect cell's atoms hardly moved. The valence-band top is the perfect cell's highest level, moved by r²SCAN's step from its k-point to the true top, and the gap of 2.2 eV is HSE06's by our DFT code.", "With r²SCAN, VASP also relaxed the states that are stable or nearly so in a larger supercell, of 144 atoms whose images lie 12.7 Å apart, and corrected them likewise. That changed their energies by −0.10 eV at +2. HSE06 wasn't run in that cell, and its energies at those charges are given the same changes.", "As the Fermi level rises through the gap, the defect's charge goes from +2 to +1, then 0. (+2/+1) is shallow: no deeper state of its electron was found, and a hydrogen-like model with a calculated band mass of 0.29 free-electron masses binds it by roughly 0.17 eV. (+1/0) is shallow: no deeper state of its electron was found, and a hydrogen-like model with a calculated band mass of 0.29 free-electron masses binds it by roughly 0.042 eV. No negative state was found to be stable in the gap.", "Counting from the valence-band top, the study from r²SCAN's energies, in the same gap, has (+2/+1) shallow, about 0.17 eV from the conduction-band bottom by a hydrogen-like model; (+1/0) shallow, about 0.042 eV from the conduction-band bottom by a hydrogen-like model.", "At a charge of +2, it has 4 C at 1.94 Å and 6 Si at 2.35 Å.", "In HSE06 some of the charge is in a band at a charge of +1, so that state is left out.", "The defect's own relaxation in HSE06 gained 0.00 eV at +2.", "No run was made at a negative charge, since the search stops where PBEsol shows no level of the defect's own for more electrons, so such a state isn't ruled out.", "These further numbers aren't settled. A state at a charge of +1 isn't counted, since some of the charge is in a band. If it is counted, then by HSE06's own states, at +2 and +1, (+2/+1) lies 0.07 eV below the conduction-band bottom. The energy of so spread an electron depends on the cell. At its one k-point, the perfect crystal's lowest empty level lies 0.76 eV above the conduction-band bottom, and the electron gains up to 0.18 eV by exchange with itself.", "The functionals r²SCAN, HSE06 and DD-RSH-CAM agree that this defect can turn positive (a donor level), and that it is stable at a charge of +2, +1 and 0. A level counts here however deep it is, and needn't dope the crystal. Further charges may be stable in each. Of the levels that can be compared, (+2/+1) differs most: r²SCAN, HSE06 and DD-RSH-CAM make it shallow by the same hydrogen-like model, and differ by 1% of the gap. These results aren't independent: each hybrid starts from r²SCAN's structures and spins and tries no other charge, and r²SCAN takes HSE06's band edges.", "Across a series of dopants between the atoms in this crystal, r²SCAN, HSE06 and DD-RSH-CAM agree on the trend of the levels that all three give as values. Among 9 dopants, 35 pairs of those levels have the same charges and lie at least 5% of the gap apart in some functional, and all three put 35 of these pairs in the same order. That leaves out any level that one of them doesn't settle, on which they may agree less. On whether a dopant can turn positive, negative, both or neither anywhere in the gap, they agree for 9 of the 9 whose stable charges all three give."]}, "run_times": {"this_property": ["Our DFT code, r²SCAN single point (2 atoms, 432 k-points): 3 s on 4 vCPUs (AMD EPYC).", "Our DFT code, HSE06 single point with band energies (2 atoms, 432 k-points, bands at 1 k-point): 4 s on 16 vCPUs (AMD EPYC).", "Our DFT code, r²SCAN single point with band energies (2 atoms, 10×10×10 k-mesh, bands at 4 k-points): 3 s on 4 vCPUs (AMD EPYC).", "Our DFT code, r²SCAN DFPT Γ-point phonons, permittivity and Born charges with their ground state (2 atoms, 432 k-points, further k-points of its own for the field's response): 5 s on 4 vCPUs (AMD EPYC).", "pydefect, finite-size charge corrections, 9 runs: 2 to 3 s each on 4 vCPUs, summing to 22 s.", "Its runs, timed or not, include those on the perfect crystal, and the semilocal search for the defect's structures."]}}